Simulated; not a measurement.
{"formula": "Ca6As2NS", "space_group": "P2_1/c", "property": "magnetic ground state among collinear orders", "method": {"name": "r²SCAN", "program": "dft", "known_error": "On metals with no moment on V to Ni or in an f shell in our tests, it told rightly whether a magnet has a net moment or is an antiferromagnet in 4 of 7, gave moments to 7 of 18 that have no magnetic order, and made weak magnets' moments several times too large. Its competing phases and elements may have used any of our builds. Put on one zero, their energies agreed within 0.13 meV per atom in nine of ten, but about one magnetic run in fifty ended in another state."}, "notes": ["The moments are spins alone, and a site's is that within a sphere whose radius is about 0.4 of its atom's shortest bond.", "A label such as Ca1 counts that element's sites, in the structure's order.", "The polarisation is averaged over about 0.1 eV."], "caution": "Some of these results are doubtful; see the notes after them.", "structure": {"cell": {"a": 6.701, "b": 7.472, "c": 11.773, "beta": 124.4}, "sites": [["Ca", "4e", 0.1179, 0.0413, 0.2324], ["Ca", "4e", 0.2284, 0.7113, 0.059], ["Ca", "4e", 0.3538, 0.1746, 0.0562], ["As", "4e", 0.2848, 0.0884, 0.7488], ["N", "2a", 0, 0, 0], ["S", "2d", 0.5, 0, 0.5]], "relaxed_in": "r²SCAN", "starting_structure": "a calculated one from the Alexandria database"}, "values": {"magnetic_order": "ferromagnetic", "kind_of_order_is_decided_in_this_method": false, "net_moment_μB_per_formula_unit": 1.0, "magnetisation_T": 0.048, "site_moments_μB": {"Ca1": 0.04, "Ca2": 0.03}, "spin_polarisation_at_fermi_level_percent": 96, "list_of_orders": [{"order": "parallel spins", "energy_meV_per_magnetic_atom": 0}, {"order": "no moments", "energy_meV_per_magnetic_atom": 14.8}]}, "ground_state": {"method": "r²SCAN", "program": "dft", "energy_above_hull_meV_per_atom": 95}, "notes_on_the_results": {"notes": ["A rougher run with slight opposed spins ended close enough in energy to parallel spins that those may not be the lowest, so the kind of order isn't decided.", "By their coarse meshes of k-points, the list's energies can be several meV off.", "DFT often gives a metal weak moments that the real one lacks, so this one's may not be real.", "This is the lowest state found from ten collinear starts. The list's distances and energies, per Ca, are from rougher runs with fewer k-points, on the structure relaxed from parallel spins. With the two compared states relaxed and with the full k-points, the best other state lies 13.8 meV per Ca higher. Most of the moment lies outside the spheres of the atoms that count as magnetic, so these energies aren't couplings between those atoms' spins. One rougher run, whose opposed spins are slight within the atomic spheres, ended 4.6 meV per Ca above parallel spins, and isn't counted among the other states. So parallel spins may lead by less or not at all.", "It isn't a half-metal: the minority spin has a gap of 2.05 eV, but the Fermi level lies 0.07 eV above it."]}}